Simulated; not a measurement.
{"formula": "Ba2NiBiN", "space_group": "P4/mmm", "property": "band gap", "method": {"name": "HSE06, without phonons or spin–orbit coupling, but for the values that name the coupling", "program": "dft", "known_error": "In our tests HSE06 closed several narrow gaps, of up to 0.3 eV, and an optical one of 0.75 eV. A zero can also be false where the real crystal has a lower symmetry."}, "notes": ["The calculation keeps the crystal's symmetry, so it could miss a gap that needs orbitals or charges to order, or atoms to pair."], "structure": {"cell": {"a": 6.087, "c": 3.534}, "sites": [["Ba", "2e", 0, 0.5, 0.5], ["Ni", "1a", 0, 0, 0], ["Bi", "1c", 0.5, 0.5, 0], ["N", "1b", 0, 0, 0.5]], "relaxed_in": "r²SCAN+rVV10", "starting_structure": "a calculated one from the Alexandria database"}, "values": {"band_gap_eV": 0.0, "band_gap_with_spin_orbit_eV": 0.0}, "ground_state": {"method": "r²SCAN+rVV10", "program": "dft", "energy_above_hull_meV_per_atom": 94, "band_gap_eV": 0.0, "band_gap_with_spin_orbit_eV": 0.0, "magnetic_order": "none"}, "notes_on_the_results": {"notes": ["When HSE06 is made self-consistent with spin–orbit coupling, there is still no gap."]}, "run_times": {"this_property": ["HSE06 single point with band energies (5 atoms, 128 k-points, bands at 1 k-point): 11 s on 16 vCPUs (AMD EPYC).", "HSE06 single point (5 atoms, 128 k-points): 22 s on 16 vCPUs (Intel Xeon).", "r²SCAN+SOC single point with band energies (5 atoms, 192 k-points, with a search for the band edges over many further k-points): 9 s on 16 vCPUs (AMD EPYC).", "HSE06+SOC single point with band energies (5 atoms, 128 k-points, bands at 2 k-points): 90 s on 16 vCPUs (AMD EPYC).", "r²SCAN single point, 2 runs (5 atoms): 4 s (72 k-points) and 13 s (648 k-points) on 4 vCPUs.", "r²SCAN single point with band energies (5 atoms, 350 k-points, bands at 165 k-points): 13 s on 4 vCPUs (AMD EPYC).", "Together these used 37 vCPU-minutes."]}}